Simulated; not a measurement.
{"material": "amorphous Si₅₇B₂₃La₂₀ oxide", "nominal_atomic_percent": {"B": 8.26, "La": 7.18, "O": 64.09, "Si": 20.47}, "how_its_cells_were_made": "The learned potential PET-MAD-S 1.6 cooled 6 melts of about 103 atoms (starting temperature 3800 to 4400 K) at 100 to 120 K/ps, with its pressure corrected to DFT's, to 45% of their starting temperature, and then to 300 K in a few ps. VASP, in r²SCAN+rVV10 without spin, then relaxed each glass's atoms and volume at 0 K. Springs kept the hot anions from pairing. So fast a quench leaves more disorder than a real glass has, and the composition may really crystallise or unmix.", "cell": "Number 2 of 6. One cell's values scatter about the glass's.", "atoms_in_the_cell": {"B": 8, "La": 8, "O": 66, "Si": 21}, "structure": {"method": "A learned potential's quench, last relaxed in r²SCAN+rVV10 by our DFT code.", "cubic_cell_side_angstrom": 11.275, "positions_angstrom": {"B": [[7.43, 8.75, 6.05], [2.14, 10.84, 3.07], [9.32, 0.97, 2.53], [4.4, 10.14, 2.49], [3.69, 7.05, 1.8], [4.44, 9.48, 8.79], [9.97, 8.57, 6.0], [1.42, 6.6, 2.32]], "La": [[10.61, 4.41, 1.92], [2.93, 0.33, 10.77], [3.23, 3.73, 1.81], [4.26, 11.13, 5.35], [4.1, 5.62, 9.0], [0.09, 0.07, 5.07], [4.36, 5.74, 4.84], [8.62, 7.12, 10.15]], "O": [[7.14, 2.99, 3.48], [9.2, 4.42, 4.22], [1.56, 2.09, 0.91], [4.47, 7.74, 0.87], [0.19, 1.2, 7.37], [8.37, 4.37, 9.92], [1.76, 3.4, 7.34], [8.84, 6.11, 1.06], [7.08, 0.28, 10.74], [10.09, 3.01, 8.58], [8.84, 0.78, 7.69], [11.03, 9.25, 2.07], [2.3, 5.05, 5.27], [1.32, 9.04, 11.14], [10.59, 9.0, 4.67], [6.52, 5.79, 9.0], [6.9, 7.89, 1.84], [9.74, 2.42, 5.92], [6.77, 2.68, 0.62], [10.84, 7.61, 6.53], [1.47, 5.32, 1.84], [10.31, 1.8, 1.85], [4.8, 4.3, 7.01], [2.37, 1.07, 6.13], [0.15, 11.18, 0.36], [9.58, 0.46, 3.71], [4.11, 5.98, 2.48], [4.32, 1.97, 0.16], [10.3, 6.57, 8.9], [2.15, 10.36, 4.31], [7.92, 9.87, 8.83], [1.0, 8.34, 8.61], [9.08, 7.64, 3.16], [4.59, 3.56, 3.72], [5.26, 10.55, 9.3], [7.37, 3.57, 7.55], [4.63, 9.56, 3.65], [11.06, 4.64, 6.08], [6.22, 8.06, 6.09], [0.25, 6.9, 3.03], [1.03, 0.36, 2.77], [9.01, 1.96, 10.72], [5.17, 8.17, 8.75], [9.89, 8.92, 10.98], [5.16, 0.99, 3.52], [8.58, 8.08, 5.87], [4.27, 9.64, 7.26], [5.27, 10.11, 1.39], [10.72, 3.98, 11.03], [5.9, 3.23, 9.52], [7.37, 10.12, 6.35], [1.34, 5.94, 7.64], [9.93, 9.85, 6.83], [2.42, 1.31, 8.85], [4.67, 4.48, 0.1], [7.24, 5.7, 3.11], [2.39, 7.52, 2.07], [8.2, 0.78, 1.76], [6.73, 4.72, 5.38], [5.89, 2.24, 5.67], [3.14, 10.75, 2.13], [0.13, 3.14, 3.88], [3.2, 9.46, 9.51], [6.64, 8.91, 10.84], [3.98, 6.95, 6.81], [2.65, 6.89, 10.13]], "Si": [[1.79, 1.77, 7.45], [2.03, 8.32, 9.85], [10.42, 3.62, 5.02], [5.42, 3.08, 11.07], [11.14, 9.53, 0.45], [0.18, 7.09, 7.92], [9.99, 1.91, 7.45], [9.63, 3.33, 10.1], [7.05, 4.28, 8.99], [4.96, 8.14, 7.13], [6.74, 10.25, 9.91], [5.8, 8.64, 0.95], [0.43, 1.1, 1.43], [8.56, 10.49, 7.44], [8.03, 6.83, 2.25], [5.68, 2.39, 3.99], [7.6, 4.44, 4.04], [7.78, 1.43, 0.35], [1.35, 4.76, 6.52], [10.57, 8.23, 3.24], [6.14, 3.63, 6.5]]}}, "density": {"method": "The volume that VASP's r²SCAN+rVV10 gave after the learned potential's quench.", "known_error": "It was 4% from the measured density (root mean square) in 45 oxide glasses and dense films.", "g_per_cm3": 3.29}, "thermal_conductivity": {"method": "Calculated by the harmonic theory of Allen and Feldman, in r²SCAN+rVV10 without spin, by our plane-wave PAW DFT code. That relaxed the cell's atoms again at its volume, to 0.003 eV/Å, and found its force constants by perturbation theory, at 500 eV and Γ. They were interpolated to 4×4×4 wavevectors, with the long-ranged forces of the Born charges. A mode's diffusivity sums its couplings to the others by the heat flux, and we gave that sum's delta function a Gaussian's standard deviation of 1.4 meV, which is four spacings of the lower half of the modes. The modes have Bose–Einstein statistics, and the structure is frozen at every temperature. Anharmonicity, the long free paths of sound waves, any electrons' heat and a film's interfaces are left out.", "known_error": "It usually reads low, and it failed its check on films. For about 55 bulk oxide glasses at room temperature, it gave a median 0.8 of the measured value, and 0.65 to 1.1 for eight in ten. About a quarter of those were measured as diffusivities, which we multiplied by our own heat capacities. For 19 oxide and nitride films the median was 0.8 too, but that range was 0.5 to 1.6, and it predicted the changes between one laboratory's films no better than assuming none. In–Zn and In–Ga–Zn oxides read 0.45 to 0.75, and no oxide of Hf or Zr could be checked. Other temperatures are nearly unchecked, and the cold values can be much lower still, as Si₃N₄'s was at 100 K.", "at_300_k_w_per_m_k": 0.614, "along_x_y_and_z_at_300_k_w_per_m_k": [0.681, 0.525, 0.637], "by_temperature_w_per_m_k": {"100 K": 0.339, "150 K": 0.443, "200 K": 0.516, "250 K": 0.571, "300 K": 0.614, "400 K": 0.677, "500 K": 0.718, "600 K": 0.745}}, "dielectric_response": {"method": "Perturbation theory in r²SCAN+rVV10 by our DFT code, on a shifted 2×2×2 mesh, with the ions' part from the harmonic modes at Γ. One soft mode can dominate that part in a cell.", "known_error": "These weren't themselves checked against measurements. In 356 oxide cells both constants were a median 2% above those of a method in VASP, whose static constant erred by about 25% against measured oxides. That one was 1.6 to 1.8 times too high for five of nine films with much La or Zr, and only 0.4 to 0.6 of the four highest measured constants, those of Nb₂O₅, SrTa₂O₆, LaLuO₃ and a bismuth borate.", "electronic_dielectric_constant": 2.64, "static_dielectric_constant": 6.98, "mean_born_charges_e": {"B": 2.25, "La": 3.86, "O": -1.78, "Si": 3.26}}, "run_times": ["r²SCAN+rVV10 relaxation, perturbation theory with a field and Allen–Feldman sums in our DFT code (103 atoms): 433 s on 16 vCPUs (AMD EPYC)."]}